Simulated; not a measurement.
{"formula": "Y2W3O12", "space_group": "Pbcn", "property": "large polarons", "method": {"name": "r²SCAN, by Fröhlich's model and Feynman's solution of it, from the band masses, the Born charges and the vibrations at Γ", "program": "dft", "known_error": "In our tests on six simple semiconductors and halides, the electrons' coupling lay within 20% of the value that follows from measurements in five (listed by Devreese, arXiv:cond-mat/0004497) and was half of it in CuCl (whose measured phonon we took from memory), and holes, edges of d or f bands and compounds of Pb, Bi or Po weren't tested."}, "notes": ["Spin–orbit coupling is left out. Where an edge is made of the levels of W, other than s levels, it can change that carrier's mass severalfold, and the other values change with the mass.", "Masses are in electron masses, at the polar phonons' energy from each band edge, and α is the Fröhlich coupling. The model leaves out short-range forces, which can trap a carrier whatever its α.", "Here k is in the reciprocal vectors of the cell that is given.", "The remaining notes are on the crystal's structure and ground state.", "A real form can lie above another if it is made at high pressure or temperature. DFT can also misrank two forms, as r²SCAN puts rutile above anatase, and hcp Co above bcc.", "In a wide-gap oxide of Ti, V, Nb, Ta, Mo or W, the gap in r²SCAN is typically 0 to 15% below the measured edge of absorption, by our tests."], "caution": "Some of these results are doubtful; see the notes after them.", "structure": {"cell": {"a": 14.05, "b": 10.05, "c": 10.158}, "sites": [["Y", "8d", 0.1179, 0.2508, 0.032], ["W", "4c", 0, 0.5256, 0.25], ["W", "8d", 0.143, 0.1085, 0.3844], ["O", "8d", 0.0329, 0.1802, 0.431], ["O", "8d", 0.0616, 0.3727, 0.8646], ["O", "8d", 0.0831, 0.4232, 0.1662], ["O", "8d", 0.139, 0.0658, 0.9121], ["O", "8d", 0.1627, 0.1394, 0.2145], ["O", "8d", 0.236, 0.18, 0.4794]], "relaxed_in": "r²SCAN", "starting_structure": "a calculated one from the Materials Project"}, "values": {"electron_frohlich_coupling": 4.87, "electron_polaron_binding_meV": 286, "electron_polaron_mass_m_e": null, "hole_frohlich_coupling": 9.41, "hole_polaron_binding_meV": null, "hole_polaron_mass_m_e": null, "mean_longitudinal_polar_phonon_meV": 55}, "ground_state": {"method": "r²SCAN", "program": "dft", "energy_above_hull_meV_per_atom": 17, "magnetic_order": "none"}, "notes_on_the_results": {"notes": ["ε∞ is 2.65 and ε₀ is 6.13, and 1/ε∞ − 1/ε₀, as a mean over directions, is 0.214. The longitudinal polar modes that screen most lie between 24 and 121 meV. One mean stands for them only roughly.", "Electrons, at the zone-boundary point k = (0, 0.5, 0): the conductivity mass is 1.6, and α uses ⟨√m⟩² = 1.8, over 2 bands. Summed over the polar modes, α is 4.87, and with a mean phonon of 55 meV the length √(ħ/2mω) is 6.2 Å. The polaron is bound by 286 meV, and its mass is 8.6. With the band's anisotropy, the coupling adds to the polaron's mass, to first order, as α = 6.16 would in a round band. The bands' mixing, which is left out, would make the polaron heavier. By direction and band, the masses run from about 0.86 to 11 or more, so one mass stands for them only roughly. The polaron's mass counts as no value, since at so strong a coupling it rises steeply with any error in α, and the carrier may trap itself. Another valley at a point near k = (0, 0, 0.44), 0.07 eV further from the gap, is left out.", "Holes, at Γ: the conductivity mass is 10, and α uses ⟨√m⟩² = 6.8, over 4 bands. Summed over the polar modes, α is 9.41, and with a mean phonon of 55 meV the length √(ħ/2mω) is 3.2 Å. The polaron is bound by 672 meV, and its mass is 880. The bands' mixing, which is left out, would make the polaron heavier. By direction and band, the masses run from about 3.5 to 18 or more, so one mass stands for them only roughly. The polaron's binding and mass count as no value, since so strongly coupled a carrier may well trap itself and hop, which a large polaron's model doesn't describe.", "Each band within 0.12 eV of an edge is calculated out to 0.4 Å⁻¹ from it, and interpolated smoothly between the calculated directions. The conductivity mass is from the carriers' mean squared speed in those bands, by Boltzmann's weights. Their kT is set to two fifths of the phonons' energy, so that a parabolic band's current would be carried at that energy.", "For the coupling and the range of masses, a band is taken as a parabola in each direction, which understates α and the polaron's mass where it flattens further out. Where it doesn't reach the phonons' energy, the parabola is fitted where it comes nearest to that, and is rough. In the coupling, a split-off band counts by its Boltzmann factor at 300 K, or is left out if it's over 0.04 eV away and flat in some direction. A polaron's mass is the conductivity mass times the factor that Feynman's whole solution gives for the ellipsoid that best fits its band.", "The remaining notes are on the crystal's structure and ground state.", "The crystal lies 17 meV per atom above another structure of this formula, one built by analogy in space group C2/c."]}, "run_times": {"this_property": ["r²SCAN DFPT Γ-point phonons, permittivity and Born charges with their ground state (68 atoms, 8 k-points, further k-points of its own for the field's response): 7.8 min on 16 vCPUs (AMD EPYC).", "r²SCAN single point with band energies, 5 runs (68 atoms, 8 k-points): from 29 s (bands at 11 k-points) to 1.7 min (bands at 56 k-points) on 16 vCPUs (AMD EPYC), summing to 4.8 min.", "r²SCAN single point with band energies (68 atoms, 8 k-points, bands at 7 k-points): 86 s on 4 vCPUs (Intel Xeon).", "Together these used 3.5 vCPU-hours."]}}